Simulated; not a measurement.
{"formula": "YbClF", "space_group": "P4/nmm", "property": "Seebeck coefficient against doping and temperature", "of": {"carriers": "electrons"}, "method": {"name": "Boltzmann equation at a constant relaxation time, on r²SCAN's bands with spin–orbit coupling", "program": "The DFT code and BoltzTraP2 26.3.1", "known_error": "In our tests on 18 doped crystals with gaps under 1 eV in r²SCAN, it missed 76 measured coefficients by 24 μV/K in the median, and nine in ten by under 100."}, "notes": ["BoltzTraP2 interpolated the bands from 90 k-points that symmetry leaves distinct, and misses further points near the edges by about 1 meV.", "Each mass is that of one parabolic band with as many electrons and the same conductivity or Seebeck coefficient. Those are of the electrons alone, and count the undoped crystal's own among them.", "The values without an axis are for grains of all orientations side by side.", "While one sign of carrier conducts, the coefficient depends on how the relaxation time changes with energy, and not on its length. The second set of values has scattering in proportion to the density of states, which in doped crystals missed measurements by more, nearly always falling short, and sometimes had the wrong sign.", "Doping only moves the Fermi level in the static crystal's bands, which is crude at 10²¹ per cm³. Phonon drag and polarons are left out, and whether the crystal can be so doped or so heated isn't calculated.", "The remaining notes are on the crystal's structure and ground state.", "r²SCAN binds trivalent Yb too weakly, by about 0.6 eV for each Yb atom beyond its usual error, and divalent YbCl₂ by 0.4, in our tests against measurement.", "r²SCAN puts ytterbium's filled 4f states too high, so the real gap may be much wider than r²SCAN's.", "With spin–orbit coupling a gap in r²SCAN is usually too narrow, so it needn't be nearer the real one than the gap without."], "caution": "Some of these results are doubtful; see the notes after them.", "values": {"net_doping_per_cm3": [1e+18, 1e+19, 1e+20, 1e+21], "seebeck_coefficient_microvolt_per_K": {"300 K": [-459, -264, -98, -28], "600 K": [-326, -299, -165, -53], "900 K": [-226, -223, -189, -76]}, "seebeck_coefficient_with_scattering_by_density_of_states_microvolt_per_K": {"300 K": [-414, -224, -74, -17], "600 K": [-286, -258, -128, -32], "900 K": [-181, -177, -144, -47]}, "seebeck_coefficient_by_axis_microvolt_per_K": {"a": {"300 K": [-459, -264, -98, -27], "600 K": [-326, -299, -165, -54], "900 K": [-226, -222, -189, -77]}, "c": {"300 K": [-458, -264, -97, -28], "600 K": [-326, -299, -165, -51], "900 K": [-228, -224, -191, -71]}}, "conductivity_over_relaxation_time_1e18_per_ohm_m_s": {"300 K": [0.039, 0.39, 4.0, 45], "600 K": [0.53, 0.74, 4.1, 45], "900 K": [3.6, 3.8, 5.9, 45]}, "conductivity_over_relaxation_time_by_axis_1e18_per_ohm_m_s": {"a": {"300 K": [0.046, 0.47, 4.8, 52], "600 K": [0.63, 0.88, 4.9, 52], "900 K": [4.3, 4.5, 7.0, 52]}, "c": {"300 K": [0.025, 0.25, 2.5, 30], "600 K": [0.33, 0.47, 2.6, 29], "900 K": [2.3, 2.4, 3.7, 29]}}, "undoped_seebeck_coefficient_microvolt_per_K": {"600 K": -329, "900 K": -226}, "undoped_seebeck_coefficient_with_scattering_by_density_of_states_microvolt_per_K": {"600 K": -289, "900 K": -181}, "undoped_seebeck_coefficient_by_axis_microvolt_per_K": {"a": {"600 K": -329, "900 K": -226}, "c": {"600 K": -329, "900 K": -228}}, "undoped_conductivity_over_relaxation_time_1e18_per_ohm_m_s": {"600 K": 0.51, "900 K": 3.6}, "undoped_conductivity_over_relaxation_time_by_axis_1e18_per_ohm_m_s": {"a": {"600 K": 0.61, "900 K": 4.3}, "c": {"600 K": 0.32, "900 K": 2.3}}, "undoped_carriers_of_each_sign_per_cm3": {"600 K": 1.3e+19, "900 K": 8.6e+19}, "fermi_level_above_the_conduction_band_bottom_eV": {"300 K": [-0.07, -0.01, 0.1, 0.47], "600 K": [-0.06, -0.04, 0.08, 0.46], "900 K": [0.03, 0.03, 0.09, 0.46]}, "conductivity_mass_in_electron_masses": {"300 K": [0.72, 0.72, 0.7, 0.63], "600 K": [0.7, 0.7, 0.69, 0.63], "900 K": [0.68, 0.68, 0.67, 0.63]}, "seebeck_mass_in_electron_masses": {"300 K": [0.76, 0.76, 0.75, 0.92], "600 K": [0.76, 0.76, 0.76, 0.9], "900 K": [0.79, 0.79, 0.79, 0.87]}, "highest_power_factor_over_relaxation_time_1e10_W_per_m_K2_s": {"300 K": 4.0, "600 K": 13, "900 K": 27}, "doping_at_that_power_factor_per_cm3": {"300 K": 6e+19, "600 K": 7e+20, "900 K": 7e+20}, "seebeck_coefficient_at_that_power_factor_microvolt_per_K": {"300 K": -130, "600 K": -66, "900 K": -96}, "with_a_coefficient_of_at_least_100_microvolt_per_K": {"highest_power_factor_over_relaxation_time_1e10_W_per_m_K2_s": {"600 K": 12, "900 K": 26}, "doping_at_that_power_factor_per_cm3": {"600 K": 3e+20, "900 K": 6e+20}, "seebeck_coefficient_at_that_power_factor_microvolt_per_K": {"600 K": -102, "900 K": -102}}, "gap_of_these_bands_eV": 0.5}, "structure": {"origin_choice": 2, "cell": {"a": 3.883, "c": 6.83}, "sites": [["Yb", "2c", 0.25, 0.25, 0.2045], ["Cl", "2c", 0.25, 0.25, 0.6445], ["F", "2a", 0.75, 0.25, 0]], "relaxed_in": "r²SCAN", "starting_structure": "a calculated one from the Materials Project"}, "ground_state": {"method": "r²SCAN", "program": "dft", "energy_above_hull_meV_per_atom": 0, "magnetic_order": "none"}, "notes_on_the_results": {"notes": ["The undoped crystal's own electrons and holes change the coefficient by 10 μV/K or more up to 10¹⁹ per cm³ at 600 K and up to 10²⁰ at 900 K, and the second set's often at heavier doping and lower temperature too. Those values hang on the gap, and on giving electrons and holes the same relaxation time. r²SCAN usually makes a gap too narrow. HSE06 gives these bands a gap of 2.61 eV.", "The bands have a gap of 0.50 eV, against a gap of 0.96 eV without spin–orbit coupling. r²SCAN puts empty f bands too low and filled ones too high, so these results would be unreliable if the narrow f bands of Yb lay near a band edge, which this calculation doesn't tell.", "Within 0.3 eV of their bottom, the conduction bands have minima at Γ (one valley) and at Γ (one valley, 0.26 eV higher).", "The undoped values hang on the gap, and the coefficient above all on the assumption that electrons and holes have the same relaxation time. At 300 K the gap is too wide for the sums to give them.", "The highest power factor is sought among the dopings of 10¹⁷ to 10²¹ per cm³ that give the coefficient the carriers' own sign, and leave the Fermi level within 0.5 eV of the gap. At 600 and 900 K its coefficient is under 100 μV/K in size, so the carriers' own conduction of heat would leave a poor thermoelectric."]}, "run_times": {"this_property": ["r²SCAN+SOC single point with band energies, 2 runs (6 atoms, 192 k-points): 8 s (bands at 50 k-points) and 13 s (bands at 60 k-points) on 16 vCPUs (Intel Xeon).", "r²SCAN+SOC single point with band energies (6 atoms, 192 k-points, bands at 20 k-points): 22 s on 4 vCPUs (Intel Xeon).", "BoltzTraP2, band interpolation and Boltzmann transport (6 atoms, 10 bands, 90 irreducible k-points): 5 s on 4 vCPUs (AMD EPYC).", "BoltzTraP2, band interpolation and search for valleys (6 atoms, 10 bands, 90 irreducible k-points): 4 s on 4 vCPUs (AMD EPYC).", "Together these used 7.7 vCPU-minutes."]}}